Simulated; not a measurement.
{"formula": "CsRbNpBr6", "space_group": "P-31c", "property": "Bader charges", "method": {"name": "r²SCAN+U (U = 1 eV on Np), with Bader's analysis of the density", "program": "our DFT code", "known_error": "In our tests on over 100 crystals, our DFT code's and VASP's mean charges of an element differed by 0.01 e in the median, and by about 0.3 e at most, in perchlorates, where our DFT code's match a calculation with all the electrons."}, "notes": ["A Bader charge is not an oxidation state: in a salt it's usually smaller, and in an alloy it also counts how the atoms share the space.", "Our own script averages the atoms' charges, and gives any maximum of the density on a bond between two like atoms of a non-metal or metalloid to those atoms.", "The values leave out spin–orbit coupling.", "The remaining notes are on the crystal's structure and ground state.", "The ground state's moments on neptunium are the spins alone, without the orbital moments that spin–orbit coupling brings. The real moments on neptunium, and their order, may be quite different, or they may vanish.", "r²SCAN+U can choose the wrong magnetic order, or give one to a crystal that really has none."], "caution": "The crystal's structure or ground state is in some doubt; see the notes after the results.", "structure": {"cell": {"a": 8.649, "c": 12.212}, "sites": [["Cs", "2c", "1/3", "2/3", 0.25], ["Rb", "2b", 0, 0, 0], ["Np", "2d", "2/3", "1/3", 0.25], ["Br", "12i", 0.0754, 0.3991, 0.6195]], "relaxed_in": "r²SCAN+U (U = 1 eV on Np)", "starting_structure": "a calculated one from the Alexandria database"}, "values": {"mean_charges_e": {"Cs": 0.88, "Rb": 0.88, "Np": 2.19, "Br": -0.66}, "mean_basin_volumes_Å3": {"Cs": 40.8, "Rb": 30.2, "Np": 19.6, "Br": 43.6}}, "ground_state": {"method": "r²SCAN+U", "program": "our DFT code", "energy_above_hull_meV_per_atom": 50, "magnetic_order": "ferromagnetic", "kind_of_order_is_decided_in_this_method": false}, "notes_on_the_results": {"notes": ["The basins leave out 11% of the cell, where the density is under 0.001 electrons per bohr³.", "The remaining notes are on the crystal's structure and ground state.", "The magnetic order is undecided, since the lowest states are too close to rank with confidence. The spins lie 7.9 Å or more apart and hardly couple, so they would be paramagnetic at all but the lowest temperatures.", "The gap depends on the order: in r²SCAN+U and on the same k-points, another state, with opposed spins and no net moment, has a gap that is 0.12 eV wider."]}, "run_times": {"this_property": ["Our DFT code, r²SCAN+U single point with Bader charges (18 atoms, 48 k-points, spin-polarised): 44 s on 16 vCPUs (Intel Xeon)."]}}